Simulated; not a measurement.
{"formula": "CaSc2S4", "space_group": "Pnma", "property": "effective masses", "method": {"name": "r²SCAN without spin–orbit coupling or phonons, as the bare bands' conductivity masses, averaged over each edge's carriers at 300 K", "program": "The DFT code and BoltzTraP2 26.3.1", "known_error": "In our tests against HSE06 with spin–orbit coupling, r²SCAN's mean masses were 8% off for the electrons of 12 semiconductors and 13% off for the holes of nine, which were mostly too light."}, "notes": ["A carrier's mass is the harmonic mean over directions.", "The distance to the next band is the least at one k-point, among the states within 0.1 eV of the edge.", "The remaining notes are on the crystal's structure and ground state.", "The gap in r²SCAN is typically 20 to 30% too narrow, by our tests."], "structure": {"cell": {"a": 11.541, "b": 3.735, "c": 13.491}, "sites": [["Ca", "4c", 0.2399, 0.25, 0.1668], ["Sc", "4c", 0.0574, 0.25, 0.3879], ["Sc", "4c", 0.0857, 0.25, 0.9033], ["S", "4c", 0.0916, 0.25, 0.5748], ["S", "4c", 0.298, 0.25, 0.831], ["S", "4c", 0.3747, 0.25, 0.533], ["S", "4c", 0.4668, 0.25, 0.285]], "relaxed_in": "r²SCAN", "starting_structure": "a measured one from the Crystallography Open Database"}, "values": {"electron_mass_mₑ": 0.7, "electron_masses_by_direction_mₑ": {"along b": 0.36, "along c": 1.1, "along a": 1.6}, "electron_density_of_states_mass_mₑ": 0.83, "effective_density_of_conduction_states_at_300_K_per_cm3": 1.9e+19, "conduction_bottom_at": "Γ", "distance_to_the_next_conduction_band_eV": 0.17, "hole_mass_mₑ": 0.8, "hole_masses_by_direction_mₑ": {"along a": 0.39, "along c": 1.3, "along b": 2.4}, "hole_density_of_states_mass_mₑ": 1.3, "effective_density_of_valence_states_at_300_K_per_cm3": 3.6e+19, "valence_top_at": "Γ", "distance_to_the_next_valence_band_eV": 0.12}, "ground_state": {"method": "r²SCAN", "program": "dft", "energy_above_hull_meV_per_atom": 0, "magnetic_order": "none"}, "run_times": {"this_property": ["r²SCAN single point with band energies, 6 runs (28 atoms, 20 k-points): from 14 s (bands at 28 k-points) to 46 s (bands at 139 k-points) on 16 vCPUs (AMD EPYC), summing to 3.1 min.", "r²SCAN single point with band energies (28 atoms, 20 k-points, bands at 1 k-point): 12 s on 4 vCPUs (AMD EPYC).", "BoltzTraP2, band interpolation and Boltzmann transport (28 atoms, 11 bands, 488 irreducible k-points): 12 s on 4 vCPUs (Intel Xeon).", "Together these used 52 vCPU-minutes."]}}